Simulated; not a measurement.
{"formula": "BaZr2Bi2", "space_group": "I4/mmm", "property": "magnetic moments under pressure", "method": {"name": "r²SCAN+rVV10, from cells of slightly less and more volume with the shape and atoms relaxed, at 0 K", "program": "dft", "known_error": "In our tests of r²SCAN on three strongly magnetic metals, the net moment's fall with pressure was within 12% of the measured one in two of them, but three times too small in YFe₂, and in 29 crystals whose d ln m/d ln V was 1 or more, another meta-GGA found no magnetic order in half, and typically differed by a factor of two in the rest."}, "notes": ["The values leave out spin–orbit coupling."], "caution": "The crystal's structure or ground state is in some doubt; see the notes after the results.", "structure": {"cell": {"a": 4.52, "c": 15.284}, "sites": [["Ba", "2a", 0, 0, 0], ["Zr", "4d", 0, 0.5, 0.25], ["Bi", "4e", 0, 0, 0.3811]], "relaxed_in": "r²SCAN+rVV10", "starting_structure": "a calculated one from the Alexandria database"}, "values": {"log_moment_slope_with_log_volume": 2.48, "hydrostatic_bulk_modulus_GPa": 49.4}, "ground_state": {"method": "r²SCAN+rVV10", "program": "dft", "energy_above_hull_meV_per_atom": 105, "magnetic_order": "antiferromagnetic"}, "notes_on_the_results": {"notes": ["With 2% less and more volume (steps of 0.02 in ln V), and the shape and atoms relaxed, in the same magnetic order, the pressure changes by +1.04 and −0.94 GPa, which is a bulk modulus of 49.4 GPa. Each 1% of volume changes a by 0.29% and c by 0.43%.", "The integral of the spin density's size, which is 0.29 μB per atom, changes by −5.18% when squeezed and by +4.76% when stretched, so d ln m/d ln V is 2.48.", "The remaining notes are on the crystal's structure and ground state.", "DFT often gives a metal weak moments that the real one lacks, so this one's may not be real.", "In its magnetic order, a distortion strains the crystal by up to 0.7% and shifts atoms by up to 0.05 Å, which is averaged out in the structure that is given."]}, "run_times": {"this_property": ["r²SCAN+rVV10 relaxation in a fixed cell, 7 runs (10 atoms, 288 k-points, spin-polarised): from 23 s (3 steps) to 2.1 min (5 steps) on 16 vCPUs, summing to 9.2 min."]}}